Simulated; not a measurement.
{"material": "Hf5Sn3", "space_group": "P6_3/mcm (193)", "method": "Plane-wave PAW DFT in our DFT code, on a perfect, fully ordered crystal, which may really be disordered, or stable only at another pressure or temperature. The main method, r²SCAN, relaxed it at 0 K within its space group, and searched its primitive cell for a lower electronic or magnetic state. Its Fermi surface is in r²SCAN, PBEsol, LAK (the meta-GGA of Lebeda, Aschebrock and Kümmel), HSE06 and r²SCAN with spin–orbit coupling, all from that structure and any moments, with no further search. Spin–orbit coupling is left out unless it's named. The interpolated bands were cut into sheets at a row of energies, for a thermal mean at 295 K, and Chambers's formula was summed over the electrons' semiclassical orbits on them, without magnetic breakdown. Except in any section on phonons, the scattering isn't calculated. Every state is assumed to have either the same mean free path λ or the same relaxation time, whose size then cancels from the weak-field Hall coefficient. In r²SCAN, PBEsol, LAK, HSE06 and r²SCAN with spin–orbit coupling the sheets are the program's coarser ones, since the run with the usual ones failed. The Hall tensors for assumed scattering in r²SCAN, PBEsol, LAK, HSE06 and r²SCAN with spin–orbit coupling, at 295 K, and any bands' parts of them, come instead from further runs, in which our own code summed the weak-field limit of Chambers's formula over the sheets' triangles, with no orbits. Those sheets were cut at the usual accuracy, though in r²SCAN, PBEsol, LAK, HSE06 and r²SCAN with spin–orbit coupling without the program's optional refinement.", "definitions": "The Hall tensor R is that of E = (R B) × J, and is negative for electrons. Its mean is a third of its trace. The Hall density is 1/|eR|, from that mean, and counts the carriers only for a single round pocket. ρλ is the resistivity times an equal path, and its mean is that of the mean conductivity. The Hall mobility is the size of the mean R over the mean resistivity, so in an anisotropic metal it mixes directions. It's left out where the anisotropy is extreme, or puts it above the mobility for every choice of axes. The ballistic conductance is per area of the named plane. x lies along a, y in the plane of a and b, and z at right angles to both.", "tests": "Our tests, as shares of a Hall tensor's largest component (or of 0.5e-10 m³/C, if that is more), for assumed scattering: in the main method, finer meshes and sheets moved about 4,000 metals' tensors at 0 K by a median 0.3%, about one in 100 by over 10%, and the worst by 56%. Our own sum over the triangles stands in for the orbits where the usual sheets failed, where ρλ differs over tenfold between directions, or where the tensors at 0 and 295 K lie very far apart. In PBEsol, VASP with BoltzTraP2 repeated 131 cells of up to 8 atoms within a median 2.5% for equal paths and 5% for equal times, though a tenth were over about 20% off, and the worst 73%. The finer settings moved the mean transverse magnetoresistance at 100 T nm by a median 0.3% of itself and up to 20%, where it's over 0.001%. HSE06's k-mesh is twice as coarse as the others', and neither it nor the phonons' meshes were tested.", "lab_check": "Our Hall coefficients missed their lab check, which was fixed beforehand for equal paths. In 15 nonmagnetic compounds at room temperature, two of them silicides and none an aluminide, the main method's differed from the measured ones by a median 59%, with one sign wrong, and 5 of 14 elements' signs were wrong too. For equal times the compounds' differed by 57%, with no sign wrong. With the phonons' own scattering they differed by 39%, with no sign wrong, in the 14 that gave a value. Most of the measurements are of films or were read off figures, and three doubtful ones were left out. Other studies of three of our worst misses, which we looked for only afterwards, differ from those used by up to tenfold and lie nearer to ours, so these figures may overstate our errors up to twofold.", "series": ["The Hf–Sn system: Hall coefficients", "Crystals in P6_3/mcm with 6 Sn and 4+6 X in the primitive cell: Hall coefficients", "Crystals in P6_3/mcm with 4+6 Hf and 6 X in the primitive cell: Hall coefficients"], "doubts": ["Some of these results are doubtful; see the notes after them."], "with_the_phonons'_scattering": "Its phonons weren't calculated, so its stability is unchecked too.", "Hall_coefficient_at_295_K_for_assumed_scattering_1e-10_m3_C": {"r²SCAN": {"equal_mean_free_paths": {"field along a": -2.23, "field along c": 7.87, "mean": 1.14}, "equal_relaxation_times": {"field along a": -0.824, "field along c": 12.9, "mean": 3.75}}, "PBEsol": {"equal_mean_free_paths": {"field along a": -2.74, "field along c": 5.56, "mean": 0.028}, "equal_relaxation_times": {"field along a": -1.37, "field along c": 12.0, "mean": 3.08}}, "LAK": {"equal_mean_free_paths": {"field along a": -2.18, "field along c": 4.39, "mean": 0.011}, "equal_relaxation_times": {"field along a": -0.654, "field along c": 11.9, "mean": 3.53}}, "HSE06": {"equal_mean_free_paths": {"field along a": -0.697, "field along c": 14.8, "mean": 4.46}, "equal_relaxation_times": {"field along a": 1.11, "field along c": 16.3, "mean": 6.17}}, "r²SCAN with spin–orbit coupling": {"equal_mean_free_paths": {"field along a": -1.69, "field along c": 10.4, "mean": 2.36}, "equal_relaxation_times": {"field along a": -0.153, "field along c": 14.8, "mean": 4.83}}}, "its_mean_for_equal_paths": {"sign": "It's within 0.05e-10 m³/C of zero in at least one method, so its sign is unsure.", "range_across_methods_1e-10_m3_C": 4.45, "as_percent_of_their_mean_size": 280.0}, "from_that_mean": {"r²SCAN": {"sign": "as of holes", "Hall_density_1e22_per_cm3": 5.48, "Hall_density_per_atom": 1.2, "Hall_mobility_for_each_nm_of_path_cm2_V_s": 0.423}, "HSE06": {"sign": "as of holes", "Hall_density_1e22_per_cm3": 1.4, "Hall_density_per_atom": 0.306, "Hall_mobility_for_each_nm_of_path_cm2_V_s": 1.6}, "r²SCAN with spin–orbit coupling": {"sign": "as of holes", "Hall_density_1e22_per_cm3": 2.65, "Hall_density_per_atom": 0.578, "Hall_mobility_for_each_nm_of_path_cm2_V_s": 0.846}}, "by_band_in_r²SCAN_for_equal_paths": {"about": "The bands near the Fermi level, upwards in energy, but for those with next to no part. Two that a screw axis sticks together on a face of the zone count as one.", "bands": [{"percent_of_the_conductivity": 52.3, "part_of_the_mean_Hall_coefficient_1e-10_m3_C": 3.93}, {"percent_of_the_conductivity": 47.7, "part_of_the_mean_Hall_coefficient_1e-10_m3_C": -2.79}]}, "magnetoresistance": {"about": "The rise of the resistivity in a field, in % and to no finer than 0.001, for equal paths. It depends only on the field times the path. A mean is over fields and currents along x, y and z. These values have no lab check.", "transverse_mean": {"r²SCAN": {"100 T nm": 2.5, "1000 T nm": 48.0}, "PBEsol": {"100 T nm": 2.6, "1000 T nm": 49.0}, "LAK": {"100 T nm": 2.4, "1000 T nm": 47.0}, "HSE06": {"100 T nm": 2.1, "1000 T nm": 44.0}, "r²SCAN with spin–orbit coupling": {"100 T nm": 2.0, "1000 T nm": 45.0}}, "longitudinal_mean": {"r²SCAN": {"100 T nm": 1.0, "1000 T nm": 16.0}, "PBEsol": {"100 T nm": 1.1, "1000 T nm": 17.0}, "LAK": {"100 T nm": 0.99, "1000 T nm": 15.0}, "HSE06": {"100 T nm": 0.81, "1000 T nm": 14.0}, "r²SCAN with spin–orbit coupling": {"100 T nm": 0.75, "1000 T nm": 14.0}}, "in_r²SCAN_at_100_T_nm": {"field along x": {"current along x": 1.5, "current along y": 3.5, "current along z": 1.7}, "field along y": {"current along x": 3.5, "current along y": 1.5, "current along z": 1.7}, "field along z": {"current along x": 2.1, "current along y": 2.1, "current along z": 0.12}}}, "Fermi_surface": {"r²SCAN": {"rho_lambda_1e-16_ohm_m2": {"along a": 35.8, "along c": 18.0, "mean": 26.9}, "mean_speed_1e5_m_s": 3.87, "ballistic_conductance_1e15_S_m2": {"(0001)": 0.353, "(10-10)": 0.224, "(11-20)": 0.222, "(10-11)": 0.318}}, "PBEsol": {"rho_lambda_1e-16_ohm_m2": {"along a": 35.1, "along c": 17.5, "mean": 26.3}, "mean_speed_1e5_m_s": 3.67, "ballistic_conductance_1e15_S_m2": {"(0001)": 0.362, "(10-10)": 0.229, "(11-20)": 0.228, "(10-11)": 0.325}}, "LAK": {"rho_lambda_1e-16_ohm_m2": {"along a": 36.2, "along c": 18.1, "mean": 27.2}, "mean_speed_1e5_m_s": 3.91, "ballistic_conductance_1e15_S_m2": {"(0001)": 0.35, "(10-10)": 0.221, "(11-20)": 0.218, "(10-11)": 0.315}}, "HSE06": {"rho_lambda_1e-16_ohm_m2": {"along a": 35.7, "along c": 19.4, "mean": 27.9}, "mean_speed_1e5_m_s": 4.5, "ballistic_conductance_1e15_S_m2": {"(0001)": 0.331, "(10-10)": 0.219, "(11-20)": 0.218, "(10-11)": 0.302}}, "r²SCAN with spin–orbit coupling": {"rho_lambda_1e-16_ohm_m2": {"along a": 37.8, "along c": 18.3, "mean": 27.9}, "mean_speed_1e5_m_s": 3.63, "ballistic_conductance_1e15_S_m2": {"(0001)": 0.344, "(10-10)": 0.213, "(11-20)": 0.211, "(10-11)": 0.309}}}, "at_0_K": {"Hall_coefficient_1e-10_m3_C": {"r²SCAN": {"equal_mean_free_paths": {"field along a": -2.23, "field along c": 8.11, "mean": 1.22}, "equal_relaxation_times": {"field along a": -0.676, "field along c": 13.7, "mean": 4.1}}}, "largest_change_of_a_component_with_finer_meshes_and_sheets_in_r²SCAN": {"equal_mean_free_paths": {"1e-10_m3_C": 0.12, "percent_of_the_largest_component": 1.5}, "equal_relaxation_times": {"1e-10_m3_C": 0.07, "percent_of_the_largest_component": 0.5}}}, "copper_calculated_likewise": {"Hall_coefficient_at_295_K_1e-10_m3_C": {"with_the_phonons'_scattering": {"r²SCAN": -0.399, "PBEsol": -0.389, "RPBE": -0.477}, "equal_mean_free_paths": {"r²SCAN": -0.357, "PBEsol": -0.358, "LAK": -0.35, "HSE06": -0.375}, "equal_relaxation_times": {"r²SCAN": -0.452, "PBEsol": -0.453, "LAK": -0.444, "HSE06": -0.472}}, "transverse_magnetoresistance_at_100_T_nm_percent": {"r²SCAN": 0.027, "PBEsol": 0.027, "LAK": 0.027, "HSE06": 0.028}}, "structure_in_r²SCAN": {"conventional_cell": {"lengths_A": [8.4058, 8.4058, 5.7073], "angles_deg": [90.0, 90.0, 120.0]}, "primitive_vectors_A": [[8.4058, 0.0, 0.0], [-4.2029, 7.2797, 0.0], [0.0, 0.0, 5.7073]], "fractional_sites": [["Hf", 0.3333, 0.6667, 0.0], ["Hf", 0.6667, 0.3333, 0.5], ["Hf", 0.6667, 0.3333, 0.0], ["Hf", 0.3333, 0.6667, 0.5], ["Hf", 0.2454, 0.0, 0.25], ["Hf", 0.0, 0.2454, 0.25], ["Hf", 0.7546, 0.7546, 0.25], ["Hf", 0.7546, 0.0, 0.75], ["Hf", 0.0, 0.7546, 0.75], ["Hf", 0.2454, 0.2454, 0.75], ["Sn", 0.6073, 0.0, 0.25], ["Sn", 0.0, 0.6073, 0.25], ["Sn", 0.3927, 0.3927, 0.25], ["Sn", 0.3927, 0.0, 0.75], ["Sn", 0.0, 0.3927, 0.75], ["Sn", 0.6073, 0.6073, 0.75]]}, "notes_on_the_results": {"doubts": ["In HSE06 the program warned of a possible lower state, with a gap or unpaired spins, though true metals can get that warning too. None was searched for.", "In r²SCAN its bands' parts of the mean Hall coefficient for equal paths nearly cancel, so unequal scattering could change even its sign."]}, "run_times": ["r²SCAN relaxation of the crystal, with a search for lower electronic states, in our DFT code (16 atoms): 257 s on 32 vCPUs (AMD EPYC).", "r²SCAN Fermi sheets at 295 K, with their orbits in a magnetic field, in our DFT code, in which at least one calculation stopped for want of memory: 506 s on 16 vCPUs (AMD EPYC 9755).", "r²SCAN Fermi sheets at 295 K, with their orbits in a magnetic field, in our DFT code (16 atoms): 182 s on 16 vCPUs (Intel Xeon).", "r²SCAN Fermi sheets at 0 K, with their orbits in a magnetic field, in our DFT code, 2 runs (16 atoms): 95 to 154 s each on 16 vCPUs (Intel Xeon).", "PBEsol Fermi sheets at 295 K, with their orbits in a magnetic field, in our DFT code, in which at least one calculation stopped for want of memory: 575 s on 16 vCPUs (AMD EPYC 9755).", "PBEsol Fermi sheets at 295 K, with their orbits in a magnetic field, in our DFT code (16 atoms): 265 s on 16 vCPUs (AMD EPYC).", "LAK Fermi sheets at 295 K, with their orbits in a magnetic field, in our DFT code, in which at least one calculation stopped for want of memory: 423 s on 16 vCPUs (Intel Xeon).", "LAK Fermi sheets at 295 K, with their orbits in a magnetic field, in our DFT code (16 atoms): 129 s on 16 vCPUs (Intel Xeon).", "HSE06 Fermi sheets at 295 K, with their orbits in a magnetic field, in our DFT code, in which at least one calculation stopped for want of memory: 338 s on 16 vCPUs (AMD EPYC).", "HSE06 Fermi sheets at 295 K, with their orbits in a magnetic field, in our DFT code (16 atoms): 86 s on 16 vCPUs (Intel Xeon).", "r²SCAN with spin–orbit coupling Fermi sheets at 295 K, with their orbits in a magnetic field, in our DFT code, in which at least one calculation stopped for want of memory: 581 s on 16 vCPUs (AMD EPYC).", "r²SCAN with spin–orbit coupling Fermi sheets at 295 K, with their orbits in a magnetic field, in our DFT code (16 atoms): 134 s on 16 vCPUs (AMD EPYC).", "r²SCAN Fermi sheets at 295 K, for the sum over their triangles, in our DFT code (16 atoms): 112 s on 16 vCPUs (Intel Xeon).", "PBEsol Fermi sheets at 295 K, for the sum over their triangles, in our DFT code (16 atoms): 49 s on 16 vCPUs (AMD EPYC).", "LAK Fermi sheets at 295 K, for the sum over their triangles, in our DFT code (16 atoms): 185 s on 16 vCPUs (Intel Xeon).", "HSE06 Fermi sheets at 295 K, for the sum over their triangles, in our DFT code (16 atoms): 140 s on 16 vCPUs (AMD EPYC).", "r²SCAN with spin–orbit coupling Fermi sheets at 295 K, for the sum over their triangles, in our DFT code (16 atoms): 216 s on 16 vCPUs (AMD EPYC)."]}